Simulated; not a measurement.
{"series": "Exchange of hydroxide, oxide or water for C₂H₅NO₂, to give M(V) with 2 × glycinate, at a net charge of −1", "what_changes": "the element M", "about": "These values are gathered from the members' own records, and the series may have further members that aren't given here. A pair of members is compared in the methods that have both. The methods disagree on it if two put it in opposite orders, each by more than any stated margin, and it's otherwise too close to tell if one is within that margin. Signs are counted likewise. A percentage is null where the mean size is within the margin. Agreement between methods doesn't show that they're right.", "quantities": [{"quantity": "log₁₀ K of exchange, with 12 outer waters", "methods_and_checks": ["Single points in def2-TZVPD and SMD water, with any CCSD(T) in a local approximation (DLPNO) and near its basis limit, on B3LYP-D4's structures and vibrations of the lowest forms that a learned potential proposed, at 25 °C. Any CCSD(T) has ωB97M-V's outer waters. All methods share their arrangements, which scatter by about 6 kJ/mol a solute, so small differences between members may be chance. We found too few measured constants of this sort to check it. As a rough guide, this is the check of our binding constants. Against 553 binding constants that were measured, or follow from measured constants, ωB97M-V's values with 12 outer waters were 2.5 powers of ten off on average (50% of their mean size), with a mean error of +1.8.", {"for": ["Ta"], "about": "The local approximation can err more for a metal's oxo ions than for other species. On seven such reactions it was within 0.04 eV of canonical CCSD(T) for four, and off by 1.0, 2.2 and 2.3 powers of ten for the rest, the last being for HMnO₄'s pKa with no outer waters, which it puts at −2.0 against the canonical −4.3 (about 50% off)."}], "members": [{"member": "As", "note": "[As(C₂H₄NO₂)(OH)₅]⁻ + C₂H₅NO₂ ⇌ [AsO(C₂H₄NO₂)₂(OH)₂]⁻ + 2 H₂O.", "ωB97M-V": -7.7, "PBE0-D3(BJ)": -4.8, "r²SCAN-D4": -7.1, "CCSD(T)": -3.3}, {"member": "Ta", "note": "[TaO(C₂H₄NO₂)(OH)₃]⁻ + C₂H₅NO₂ ⇌ [TaO(C₂H₄NO₂)₂(OH)₂]⁻ + H₂O.", "ωB97M-V": 1.8, "PBE0-D3(BJ)": -0.9, "r²SCAN-D4": -0.3, "CCSD(T)": 1.8}], "agreement": {"margin": 0.5, "all methods": {"on_each_member's_sign": {"agree": 1, "disagree": 1}, "on_each_pair's_order": {"agree": 1, "disagree": 0}}, "PBE0-D3(BJ) against ωB97M-V": {"on_each_member's_sign": {"agree": 1, "disagree": 1}, "on_each_pair's_order": {"agree": 1, "disagree": 0}, "mean_difference": 0.1, "mean_absolute_difference_as_percent_of_the_mean_size": 58.9, "mean_absolute_difference_in_changes_between_members_as_percent_of_their_mean_size": 58.9}, "r²SCAN-D4 against ωB97M-V": {"on_each_member's_sign": {"agree": 1, "disagree": 0, "too_close_to_tell": 1}, "on_each_pair's_order": {"agree": 1, "disagree": 0}, "mean_difference": -0.75, "mean_absolute_difference_as_percent_of_the_mean_size": 28.4, "mean_absolute_difference_in_changes_between_members_as_percent_of_their_mean_size": 28.4}, "CCSD(T) against ωB97M-V": {"on_each_member's_sign": {"agree": 2, "disagree": 0}, "on_each_pair's_order": {"agree": 1, "disagree": 0}, "mean_difference": 2.2, "mean_absolute_difference_as_percent_of_the_mean_size": 46.3, "mean_absolute_difference_in_changes_between_members_as_percent_of_their_mean_size": 46.3}}}, {"quantity": "log₁₀ K of exchange, with no outer waters", "methods_and_checks": ["Single points in def2-TZVPD and SMD water, with any CCSD(T) in a local approximation (DLPNO) and near its basis limit, on B3LYP-D4's structures and vibrations of the lowest forms that a learned potential proposed, at 25 °C. Each species' form was chosen by ωB97M-V, allowing for outer waters, and so needn't be its lowest without them, or in another method. We found too few measured constants of this sort to check it. As a rough guide, this is the check of our binding constants. Against 553 binding constants that were measured, or follow from measured constants, ωB97M-V's values with no outer waters were 9.3 powers of ten off on average (185% of their mean size), with a mean error of +9.3.", {"for": ["Ta"], "about": "The local approximation can err more for a metal's oxo ions than for other species. On seven such reactions it was within 0.04 eV of canonical CCSD(T) for four, and off by 1.0, 2.2 and 2.3 powers of ten for the rest, the last being for HMnO₄'s pKa with no outer waters, which it puts at −2.0 against the canonical −4.3 (about 50% off)."}], "members": [{"member": "As", "note": "[As(C₂H₄NO₂)(OH)₅]⁻ + C₂H₅NO₂ ⇌ [AsO(C₂H₄NO₂)₂(OH)₂]⁻ + 2 H₂O.", "ωB97M-V": -2.5, "PBE0-D3(BJ)": -0.2, "r²SCAN-D4": -2.2, "LC-ωPBE-D3(BJ)": -1.4, "CCSD(T)": 1.9}, {"member": "Ta", "note": "[TaO(C₂H₄NO₂)(OH)₃]⁻ + C₂H₅NO₂ ⇌ [TaO(C₂H₄NO₂)₂(OH)₂]⁻ + H₂O.", "ωB97M-V": -0.2, "PBE0-D3(BJ)": -1.0, "r²SCAN-D4": -1.3, "LC-ωPBE-D3(BJ)": -0.4, "CCSD(T)": -0.2}], "agreement": {"margin": 0.5, "all methods": {"on_each_member's_sign": {"agree": 0, "disagree": 1, "too_close_to_tell": 1}, "on_each_pair's_order": {"agree": 0, "disagree": 1}}, "PBE0-D3(BJ) against ωB97M-V": {"on_each_member's_sign": {"agree": 0, "disagree": 0, "too_close_to_tell": 2}, "on_each_pair's_order": {"agree": 0, "disagree": 1}, "mean_difference": 0.75, "mean_absolute_difference_as_percent_of_the_mean_size": 114.8, "mean_absolute_difference_in_changes_between_members_as_percent_of_their_mean_size": 134.8}, "r²SCAN-D4 against ωB97M-V": {"on_each_member's_sign": {"agree": 1, "disagree": 0, "too_close_to_tell": 1}, "on_each_pair's_order": {"agree": 1, "disagree": 0}, "mean_difference": -0.4, "mean_absolute_difference_as_percent_of_the_mean_size": 51.9, "mean_absolute_difference_in_changes_between_members_as_percent_of_their_mean_size": 60.9}, "LC-ωPBE-D3(BJ) against ωB97M-V": {"on_each_member's_sign": {"agree": 1, "disagree": 0, "too_close_to_tell": 1}, "on_each_pair's_order": {"agree": 1, "disagree": 0}, "mean_difference": 0.45, "mean_absolute_difference_as_percent_of_the_mean_size": 48.1, "mean_absolute_difference_in_changes_between_members_as_percent_of_their_mean_size": 56.5}, "CCSD(T) against ωB97M-V": {"on_each_member's_sign": {"agree": 0, "disagree": 1, "too_close_to_tell": 1}, "on_each_pair's_order": {"agree": 0, "disagree": 1}, "mean_difference": 2.2, "mean_absolute_difference_as_percent_of_the_mean_size": 163.0, "mean_absolute_difference_in_changes_between_members_as_percent_of_their_mean_size": 191.3}}}, {"quantity": "the product's shortest bond from the centre to that ligand, in Å", "methods_and_checks": ["B3LYP-D4 in C-PCM water, with no outer waters. Each species' form was chosen by ωB97M-V, allowing for outer waters, and so needn't be its lowest without them, or in another method."], "members": [{"member": "As", "note": "In [AsO(C₂H₄NO₂)₂(OH)₂]⁻.", "B3LYP-D4": 2.085}, {"member": "Ta", "note": "In [TaO(C₂H₄NO₂)₂(OH)₂]⁻.", "B3LYP-D4": 2.157}]}]}